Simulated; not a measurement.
{"formula": "Ba3In2I8", "space_group": "C2/m", "property": "Bader charges", "method": {"name": "r²SCAN+rVV10, with Bader's analysis of the density", "program": "our DFT code", "known_error": "In our tests on over 100 crystals, our DFT code's and VASP's mean charges of an element differed by 0.01 e in the median, and by about 0.3 e at most, in perchlorates, where our DFT code's match a calculation with all the electrons."}, "notes": ["A Bader charge is not an oxidation state: in a salt it's usually smaller, and in an alloy it also counts how the atoms share the space.", "Our own script averages the atoms' charges, and gives any maximum of the density on a bond between two like atoms of a non-metal or metalloid to those atoms.", "The values leave out spin–orbit coupling.", "The remaining notes are on the crystal's structure and ground state.", "The gap of a halide in r²SCAN+rVV10 is typically 25 to 35% too narrow, by our tests."], "structure": {"cell": {"a": 14.778, "b": 10.177, "c": 8.664, "beta": 90.11}, "sites": [["Ba", "2a", 0, 0, 0], ["Ba", "4h", 0, 0.253, 0.5], ["In", "4i", 0.2804, 0, 0.9862], ["I", "4i", 0.126, 0, 0.3354], ["I", "4i", 0.3699, 0, 0.6455], ["I", "8j", 0.1302, 0.2362, 0.8281]], "relaxed_in": "r²SCAN+rVV10", "starting_structure": "a calculated one from the Alexandria database"}, "values": {"mean_charges_e": {"Ba": 1.5, "In": 0.65, "I": -0.73}, "mean_basin_volumes_Å3": {"Ba": 29.6, "In": 33.2, "I": 58.8}}, "ground_state": {"method": "r²SCAN+rVV10", "program": "our DFT code", "energy_above_hull_meV_per_atom": 120, "magnetic_order": "none"}, "notes_on_the_results": {"notes": ["The basins leave out 4% of the cell, where the density is under 0.001 electrons per bohr³."]}, "run_times": {"this_property": ["Our DFT code, r²SCAN+rVV10 single point with Bader charges (13 atoms, 72 k-points): 23 s on 16 vCPUs (Intel Xeon)."]}}